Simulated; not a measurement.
{"formula": "Sn0.857Mo0.143S2", "space_group": "P-3m1", "property": "random alloy", "of": {"alloy": "Sn1-xMoxS2", "x": 0.143}, "method": {"name": "r²SCAN+rVV10 on a special quasirandom cell of 63 atoms, at 0 K and without the entropy of mixing; the gap is HSE06's without spin–orbit coupling, from that cell's highest filled level to its lowest empty one", "program": "The DFT code, and icet 4.0 for the arrangement", "known_error": "In our one test on a magnet of a 4d or 5d metal HSE06's gap was about 2 eV wider than the measured one, and in 44 magnetic insulators of 3d metals it missed by 0.7 eV on average."}, "notes": ["The gap is that of one small arrangement, whose outermost levels may lie on a few atoms, so it can differ in a larger cell.", "In our tests two codes' mixing energies differed by up to 1.3 meV per atom, which here would be 0.03 eV in the interaction parameter.", "Without a U, r²SCAN's gap in a compound with moments on an open d shell can be several times too narrow, or missing.", "HSE06 can hold up the moments of an open d shell, and open a false gap in a compound that is really a metal, or make a real gap far too wide.", "The cell holds only 3 Mo atoms, so it is a rough stand-in for a random alloy.", "The distances are means over each shared site's 6 nearest atoms.", "The formation energy is relative to bcc Mo, grey Sn and orthorhombic S₈."], "caution": "Some of these results are doubtful; see the notes after them.", "structure": {"cell": {"a": 3.643, "c": 5.915}, "sites": [[{"Sn": 0.857, "Mo": 0.143}, "1a", 0, 0, 0], ["S", "2d", "1/3", "2/3", 0.2447]], "relaxed_in": "r²SCAN+rVV10", "starting_structure": "one between the relaxed SnS2 and MoS2, both begun in the structure of SnS2, which is a measured one from the Crystallography Open Database"}, "values": {"band_gap_eV": 0.84, "mixing_energy_meV_per_atom": 21.7, "interaction_parameter_eV_per_shared_site": 0.531, "formation_energy_eV_per_atom": -0.525, "net_spin_moment_μB_per_atom": 0.03, "mean_sizes_of_spin_moments_in_atomic_spheres_μB": {"Mo": 0.53}, "density_g_per_cm3": 4.39, "volume_Å3_per_atom": 22.66, "volume_above_vegards_law_percent": 1.7, "mean_nearest_neighbour_distances_Å": {"Sn–S": 2.57, "Mo–S": 2.46}}, "ground_state": {"method": "r²SCAN+rVV10", "program": "dft", "energy_above_hull_meV_per_atom": 63}, "notes_on_the_results": {"notes": ["By a learned potential, MoS2 would distort in this structure and gain 77 meV per atom. Its energy and volume leave that out, while the alloy's cell was free to distort, so the mixing energy may be too low, and the departure from Vegard's law may be the distortion's.", "Among measured and predicted phases the hull is of SnS2 (P-3m1) and MoS2 (P6_3/mmc), and lies 41 meV per atom below the end members in this structure, from which the mixing energy is taken.", "Neither end member was found to have moments, and the cell was started with parallel spins on Mo. Another cell, which was started without spin, gave a mixing energy of 28.3 meV per atom, at x = 0.143. No other start was tried, so a lower state may exist.", "One atom has most of the cell's spin, so the net moment is an isolated impurity's, and tells of no order.", "Two Mo atoms in the cell lie only 2.86 Å apart, against 3.53 for the nearest two of Sn, so its values may be those of bonded pairs.", "The structure is the supercell's average, in SnS2's symmetry, and the atoms lie up to 0.47 Å from its sites. A learned potential took the relaxation's first steps, and DFT finished it."]}, "run_times": {"this_property": ["The learned potential PET-MAD, first guess at the structure, which DFT may not use, 2 runs (3 atoms): 8 to 9 s each on 4 vCPUs.", "r²SCAN+rVV10 single point, 2 runs (3 atoms): 8 s (108 k-points) and 10 s (144 k-points, spin-polarised) on 4 vCPUs (AMD EPYC 7R43).", "r²SCAN+rVV10 relaxation, 2 runs (3 atoms): 5 s (144 k-points, 7 steps) and 12 s (700 k-points, 4 steps) on 4 vCPUs (Intel Xeon).", "r²SCAN+rVV10 single point with band energies, 3 runs (3 atoms, 196 k-points): from 3 s (bands at 15 k-points) to 5 s (bands at 127 k-points) on 4 vCPUs (Intel Xeon 6975P-C), summing to 12 s.", "r²SCAN+rVV10+SOC single point with band energies (3 atoms, 108 k-points, bands at 12 k-points): 4 s on 4 vCPUs (Intel Xeon 6975P-C).", "r²SCAN+rVV10 single point, 8 runs: from 5 s (3 atoms, 726 k-points, light settings) to 10 s (6 atoms, 363 k-points, spin-polarised, light settings) on 4 vCPUs (AMD EPYC), summing to 57 s.", "r²SCAN+rVV10 single point, 4 runs: from 6 s (6 atoms, 432 k-points, spin-polarised, light settings) to 9.1 min (63 atoms, 120 k-points, spin-polarised) on 16 vCPUs (AMD EPYC), summing to 14 min.", "r²SCAN+rVV10 relaxation, 4 runs (3 atoms): from 10 s (375 k-points, 7 steps) to 13 s (972 k-points, 8 steps) on 4 vCPUs (AMD EPYC), summing to 47 s.", "r²SCAN+rVV10 relaxation, 3 runs: from 12 s (3 atoms, 4,356 k-points, 7 steps) to 5.9 min (63 atoms, 36 k-points, spin-polarised, 6 steps) on 16 vCPUs (AMD EPYC), summing to 8.3 min.", "r²SCAN+rVV10 single point with band energies (3 atoms, 1,029 k-points, bands at 452 k-points): 5 s on 4 vCPUs (AMD EPYC).", "r²SCAN+rVV10 single point with band energies, 2 runs (63 atoms, 120 k-points, spin-polarised): 11 min (bands at 59 k-points) and 12 min (bands at 98 k-points) on 16 vCPUs (AMD EPYC).", "The learned potential PET-OMat, relaxations of the shaken end members, with the choice of their supercell (63 atoms): 75 s on 4 vCPUs (AMD EPYC).", "icet and the learned potential PET-OMat, search for a special quasirandom structure, and its relaxation to start DFT from (63 atoms): 56 s on 4 vCPUs (AMD EPYC).", "r²SCAN+rVV10 relaxation, unconverged, 2 runs (63 atoms, 36 k-points, 6 steps): 4.0 min and 8.3 min (spin-polarised) on 16 vCPUs (AMD EPYC).", "HSE06 single point with band energies (63 atoms, 4 k-points, bands at 2 k-points, spin-polarised): 3.8 min on 32 vCPUs (AMD EPYC).", "PBEsol+U single point, 7 runs (63 atoms, 4 k-points, spin-polarised): 18 to 29 s each on 16 vCPUs (AMD EPYC), summing to 2.7 min.", "PBEsol+U search for the lowest filling of the orbitals (63 atoms, 4 k-points, spin-polarised, light settings): 9.4 min on 16 vCPUs (AMD EPYC).", "HSE06 single point (63 atoms, 4 k-points, spin-polarised): 3.5 min on 32 vCPUs (AMD EPYC).", "Together these used 23 vCPU-hours.", "Of these, the runs added for a random alloy's supercell (methods run: a learned potential, r²SCAN+rVV10, HSE06, PBEsol+U) used 23 vCPU-hours.", "A calculation may also rest on runs that weren't added for it.", "Its runs, timed or not, include those on its pure end members."]}}